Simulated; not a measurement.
{"formula": "KV(SO4)2", "space_group": "C2/m", "property": "dielectric response", "method": {"name": "r²SCAN+U (U = 1 eV on V) finite displacements for the vibrations and the Born charges, by forces and Berry phases, and HSE06 perturbation theory for the electronic permittivity, at 0 K, in its magnetic order and averaged over that order's domains", "program": "dft", "known_error": "In our tests of this method on magnetic insulators in which HSE06 gave a value, most of them with a U, the electronic permittivity was typically 5% from the measured one (12 crystals, whose mean errors reached 10%), and the static one typically 7% (15, many measured at room temperature, whose mean errors reached 21%)."}, "notes": ["Perturbation theory here doesn't take r²SCAN with spin, so the electronic permittivity is HSE06's, on the same structure.", "The indices and the reflectance, at normal incidence, hold well below the gap and above the vibrations, and the polarisability is by Clausius and Mossotti's relation. A single permittivity is a mean over directions, and the single index and the reflectance follow from the mean electronic permittivity. The principal indices are listed lowest first, and the birefringence is their spread.", "Tensors have x along a and y in the plane of a and b, and a Born tensor is that of the atom at its site's listed position, with a row for each direction of the field. An element's sites are numbered in the structure's order.", "The listed frequencies are harmonic, at Γ and transverse, with each degenerate set given once. Stability away from Γ wasn't calculated.", "The remaining notes are on the crystal's structure and ground state.", "In our tests on oxides, the gap in r²SCAN with a U missed measured ones by 0.5 eV on average, and was about as often too wide as too narrow.", "r²SCAN+U can choose the wrong magnetic order, or give one to a crystal that really has none."], "caution": "The crystal's structure or ground state is in some doubt; see the notes after the results.", "values": {"static_permittivity": 6.78, "electronic_permittivity": 2.59, "ionic_permittivity": 4.19, "refractive_index": 1.61, "principal_refractive_indices": [1.561, 1.603, 1.664], "birefringence": 0.103, "reflectance_below_the_gap": 0.055, "electronic_polarisability_Å3_per_formula_unit": 13.7, "static_permittivity_tensor": [[6.35, 0, -0.13], [0, 9.29, 0], [-0.13, 0, 4.71]], "electronic_permittivity_tensor": [[2.56, 0, -0.04], [0, 2.77, 0], [-0.04, 0, 2.45]], "born_charges_e": [{"site": "K", "mean": 1.27, "tensor": [[1.11, 0, 0.01], [0, 1.15, 0], [-0.09, 0, 1.56]]}, {"site": "V", "mean": 3.78, "tensor": [[3.84, 0, -0.72], [0, 4.66, 0], [0.27, 0, 2.84]]}, {"site": "S", "mean": 4.07, "tensor": [[4.11, 0, 0.69], [0, 4.73, 0], [-0.54, 0, 3.36]]}, {"site": "O1", "mean": -1.62, "tensor": [[-2.61, 0, -1.22], [0, -0.95, 0], [-0.67, 0, -1.3]]}, {"site": "O2", "mean": -1.38, "tensor": [[-1.18, 0, 0.27], [0, -1.1, 0], [0.49, 0, -1.86]]}, {"site": "O3", "mean": -1.8, "tensor": [[-1.4, -0.86, 0.31], [-0.94, -2.79, 0.73], [0.32, 0.49, -1.2]]}], "infrared_active_frequencies_cm-1": [82, 83, 124, 142, 173, 201, 289, 303, 422, 447, 480, 582, 618, 681, 973, 992, 1094, 1222], "permittivity_that_each_adds": [0.52, 0.31, 0.0, 0.44, 0.19, 0.05, 1.2, 0.51, 0.12, 0.01, 0.07, 0.05, 0.0, 0.04, 0.33, 0.08, 0.17, 0.1], "other_optical_frequencies_cm-1": [80, 136, 160, 163, 220, 308, 447, 478, 578, 602, 675, 913, 1002, 1081, 1292], "highest_polar_longitudinal_frequency_cm-1": 1297}, "structure": {"cell": {"a": 8.212, "b": 5.167, "c": 7.846, "beta": 94.23}, "sites": [["K", "2a", 0, 0, 0], ["V", "2c", 0, 0, 0.5], ["S", "4i", 0.3711, 0, 0.7011], ["O", "4i", 0.2421, 0, 0.5611], ["O", "4i", 0.3128, 0, 0.8705], ["O", "8j", 0.0225, 0.2673, 0.3186]], "relaxed_in": "r²SCAN+U (U = 1 eV on V)", "starting_structure": "a calculated one from the Materials Cloud three-dimensional crystals database, as copied in the data set Massive Atomic Diversity"}, "ground_state": {"method": "r²SCAN+U", "program": "dft", "energy_above_hull_meV_per_atom": 0, "magnetic_order": "antiferromagnetic", "kind_of_order_is_decided_in_this_method": false}, "notes_on_the_results": {"notes": ["Of the 4.19 that the ions add to the mean permittivity, 1.20 comes from the vibration at 289 cm⁻¹ (kinetic energy 63% V and 36% O), 0.52 from that at 82 cm⁻¹ (78% K and 16% O) and 0.51 from that at 303 cm⁻¹ (73% V and 22% O). The polar vibrations' mean frequency, weighted by what each adds and taken over inverse squares, is 156 cm⁻¹.", "The lowest optical vibration's kinetic energy is 100% O, and the highest one's 55% O and 45% S.", "The structure's symmetry forbids piezoelectricity.", "For comparison, the crystal was relaxed again and calculated wholly in PBEsol, with a U of 2.4 eV on V. Its volume there is 0.7% larger. Its gap on the k-mesh is then 1.51 eV. That gives a mean electronic permittivity of 2.89 and a static one of 7.66, with the lowest vibration at 69 cm⁻¹. That relaxation, and any run in PBEsol with phonons or Berry phases, count in this record's times, but not in its values.", "The remaining notes are on the crystal's structure and ground state.", "The magnetic order is undecided, since the lowest states are too close to rank with confidence.", "The gap depends on the order: in r²SCAN+U and on the same k-points, another state, with a net moment of 2.0 μB per formula unit, has a gap that is 0.38 eV narrower."]}, "run_times": {"this_property": ["r²SCAN+U finite-difference Γ-point phonons with their ground state (24 atoms, 54 k-points, spin-polarised): 95 min on 16 vCPUs (AMD EPYC).", "r²SCAN+U single point with Berry-phase polarisation, 37 runs (24 atoms, 96 k-points, spin-polarised): 20 to 71 s each on 16 vCPUs (AMD EPYC), summing to 29 min.", "HSE06 single point (24 atoms, 16 k-points, spin-polarised): 6.5 min on 16 vCPUs (AMD EPYC).", "HSE06 DFPT permittivity and Born charges with their ground state (24 atoms, 16 k-points, further k-points of its own for the field's response, spin-polarised): 6.7 min on 32 vCPUs (AMD EPYC).", "PBEsol+U single point, 3 runs (24 atoms, spin-polarised): from 12 s (45 k-points) to 21 s (128 k-points) on 16 vCPUs (AMD EPYC), summing to 45 s.", "PBEsol+U single point, 2 runs (24 atoms, 16 k-points, spin-polarised, light settings): 11 to 13 s each on 4 vCPUs (AMD EPYC).", "PBEsol+U search for the lowest filling of the orbitals, 2 runs (24 atoms, 12 k-points, spin-polarised, light settings): 14 s to 3.2 min each on 4 vCPUs (AMD EPYC).", "PBEsol+U relaxation (24 atoms, 45 k-points, spin-polarised, 6 steps): 27 s on 16 vCPUs (AMD EPYC).", "PBEsol+U single point with band energies, 3 runs (24 atoms, 128 k-points, spin-polarised): from 23 s (bands at 15 k-points) to 44 s (bands at 45 k-points) on 16 vCPUs (AMD EPYC), summing to 1.8 min.", "PBEsol+U DFPT Γ-point phonons, permittivity and Born charges with their ground state (24 atoms, 54 k-points, further k-points of its own for the field's response, spin-polarised): 9.6 min on 16 vCPUs (AMD EPYC).", "Together these used 42 vCPU-hours."]}}